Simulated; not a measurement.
{"formula": "CaCoB14", "space_group": "Imma", "property": "orbital make-up of the electronic states", "method": {"name": "r²SCAN, with Löwdin's projections of the states", "program": "our DFT code", "known_error": "In our tests on 61 crystals, our DFT code and VASP agreed within 0.05 eV on a centre and 1 point on a share nine times in ten, but another choice of orbitals often changes a share by 10 to 60% of itself, and typically moves a centre by 0.1 eV, or by 0.3 for an early metal's d and 0.7 for a metal's p."}, "notes": ["Our DFT code projects the states on free atoms' orbitals, made orthogonal by Löwdin's method, and our own script averages over energy, so counts and shares are approximate.", "A shell's centre is the mean energy of the middle 80% of its filled states, over all its element's atoms, and its marks are the means around their 10% and 90% points. Its count includes its share of the bonds, so a formally empty shell has one too.", "Energies are from the valence-band top, and states are counted down to −12 eV, or −17 for B 2p. A shell may have gaps between its marks, so its centre is a mean and needn't be a level. Weight in a distant band can pull a mark far out, and the centre too.", "The shares of the highest filled and the lowest empty state are means over any states that are degenerate with them. Those within 0.3 eV can differ, since a flatter band nearby can outweigh that state.", "The rest of the states lies in shells that aren't named, such as most elements' outer s, or in no orbital, as between the atoms. Most metals' empty p shells aren't projected on, so their neighbours' counts and shares take in part of that weight.", "The empty d shell of Ca is projected on for the shares, and not for the counts.", "The d shell of Ca is wide enough to take in part of the neighbours' states, so its weight in the filled states can be too high.", "The remaining notes are on the crystal's structure and ground state.", "r²SCAN puts the magnetic metals Cr, Fe and Co too low in energy beside many of their compounds, so one that has been made can seem unstable, most of all where that element is among its competing phases.", "r²SCAN can choose the wrong magnetic order, or give one to a crystal that really has none."], "caution": "The crystal's structure or ground state is in some doubt; see the notes after the results.", "structure": {"cell": {"a": 5.864, "b": 10.468, "c": 8.271}, "sites": [["Ca", "4e", 0, 0.25, 0.6406], ["Co", "4c", 0.25, 0.25, 0.25], ["B", "8h", 0, 0.0888, 0.1675], ["B", "8h", 0, 0.142, 0.3711], ["B", "8h", 0, 0.1659, 0.9665], ["B", "16j", 0.1599, 0.0581, 0.8387], ["B", "16j", 0.249, 0.08, 0.0456]], "relaxed_in": "r²SCAN", "starting_structure": "a calculated one from the Alexandria database"}, "values": {"filled_shells": {"Co 3d": {"electrons_per_atom": 7.6, "centre_eV": -2.66, "lower_mark_eV": -5.7, "upper_mark_eV": -0.5}, "B 2p": {"electrons_per_atom": 2.5, "centre_eV": -5.69, "lower_mark_eV": -11.7, "upper_mark_eV": -1.9}}, "shares_within_0.3_eV_of_the_valence_band_top_percent": {"Co 3d": 60, "B 2p": 34, "Ca 3d": 2, "the rest": 4}, "shares_within_0.3_eV_of_the_conduction_band_bottom_percent": {"Co 3d": 51, "B 2p": 38, "Ca 3d": 3, "the rest": 8}, "shares_of_the_highest_filled_state_percent": {"Co 3d": 59, "B 2p": 36, "Ca 3d": 2, "the rest": 3}, "shares_of_the_lowest_empty_state_percent": {"Co 3d": 62, "B 2p": 26, "Ca 3d": 1, "the rest": 11}}, "ground_state": {"method": "r²SCAN", "program": "our DFT code", "energy_above_hull_meV_per_atom": 76, "magnetic_order": "antiferromagnetic"}, "notes_on_the_results": {"notes": ["The remaining notes are on the crystal's structure and ground state.", "Calculated moments can open a gap as narrow as this crystal's in one that is really a metal, as r²SCAN's do in TaSe₂, though a real gap may also be wider."]}, "run_times": {"this_property": ["Our DFT code, r²SCAN single point with density of states, 2 runs (64 atoms, 60 k-points, 420-point k-mesh for the density of states, spin-polarised): 4.4 to 6.2 min each on 16 vCPUs (Intel Xeon).", "Of these, the runs added for the analysis of the shells (methods run: r²SCAN) used 71 vCPU-minutes.", "Of these, the runs added for the analysis of the band edges (methods run: r²SCAN) used 98 vCPU-minutes.", "A calculation may also rest on runs that weren't added for it."]}}